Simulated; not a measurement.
{"material": "amorphous Zr₃₈Ta₃₆Si₂₆ oxide", "family": "amorphous high-κ oxides", "design": {"base": "Ta", "second": "Si", "second_percent": 26, "third": "Zr", "third_percent": 38, "fourth": null, "fourth_percent": 0, "nitrogen": 0}, "nominal_atomic_percent": {"O": 68.55, "Si": 8.18, "Ta": 11.32, "Zr": 11.95}, "method": "One cell of this glass, which learned potentials quenched from the melt and DFT then relaxed. One cell's values scatter about the glass's. Springs kept the hot anions from pairing. So fast a quench leaves more disorder than a real glass has, and the composition may really crystallise or unmix. VASP then calculated the cells in r²SCAN+rVV10 at one k-point, without spin. A cell counts as relaxed if no force is over 0.15 eV/Å. A learned potential proposes how the ions follow a strain or a field, and directions in which it slides are pinned. That can leave one cell's modulus a fifth too high. The moduli are Voigt's averages, an upper bound. Neighbours are counted within 1.32 times the cation's usual distance to its three nearest anions, and their means are over the cations. The mean bond length averages each kind of bond's median. The formation energy is from the elements' crystals and molecules, whose runs had their own cutoff and k-meshes, with no correction. The electrons' responses are plain r²SCAN's. The spectrum is of independent electrons on a finer mesh, with the empty bands raised by HSE06's shift. Tauc's line is fitted where α is 30,000 to 200,000 per cm, and no gap is given where it ends well below the cells' lowest transitions. The index is at 633 nm, from ε∞ in a finite field, with that spectrum's dispersion.", "check_against_measurements": {"summary": "Against measurements on dense films and bulk glasses of oxides and oxynitrides, this method's mean error, and its root-mean-square error in a change, were: density 1% low and 5% (45 cases); Young's modulus 18% low and 21% (29 cases); index 1% high and 3% (34 cases); dielectric constant κ 3% low and 37% (76 cases); Tauc gap 13% low and 23% (31 cases, and 1 with no value). Over amorphous materials of all sorts, they were 1% high and 2% for 50 bond lengths, and 1% high and 13% for 53 coordination numbers. No formation energy or thermal conductivity was compared.", "properties": {"density": {"bar": "met", "least_change_taken_as_resolved": "12%"}, "Young's modulus": {"bar": "missed, with an error in a change of 21% (23% among films), against a bar of 11% and 64% for predicting no change", "least_change_taken_as_resolved": "26%"}, "refractive index": {"bar": "missed, with an error in a change of 4.1% among films, against a bar of 3.5% and 19% for predicting no change", "least_change_taken_as_resolved": "7%"}, "dielectric constant κ": {"bar": "missed, with an error in a change of 37% (45% among films), against a bar of 15% and 90% for predicting no change", "least_change_taken_as_resolved": "57%"}, "Tauc gap": {"bar": "missed, with an error in a change of 23%, against a bar of 9% and 39% for predicting no change", "least_change_taken_as_resolved": "26%"}, "mean bond length": {"bar": "missed, with an error in a change of 2.7% among films, against a bar of 2% and 22% for predicting no change", "least_change_taken_as_resolved": "4%"}, "mean coordination number": {"bar": "missed, with an error in a change of 13% (15% among films), against a bar of 10% and 69% for predicting no change", "least_change_taken_as_resolved": "17%"}}}, "known_limit": "In the comparison with measurements, five of nine films with much La or Zr had a calculated κ of 1.6 to 1.8 times the measured one, though two of LaLuO₃ had a third too little. So a rise in κ that comes from adding either may not be real.", "atoms_in_the_cell": {"O": 70, "Si": 8, "Ta": 12, "Zr": 12}, "density_g_per_cm3": 5.327, "youngs_modulus_gpa": 94.627, "mean_coordination": 5.375, "mean_bond_length_angstrom": 1.967, "formation_energy_ev_per_atom": -3.206, "bulk_modulus_gpa": 71.303, "shear_modulus_gpa": 36.998, "failures": [], "structure_from_the_learned_potential": {"cubic_cell_side_angstrom": 11.362, "positions_angstrom": {"O": [[3.023, 2.697, 6.68], [6.844, 2.127, 0.878], [8.167, 0.752, 5.838], [1.328, 6.41, 10.364], [10.768, 1.266, 6.249], [8.678, 8.588, 1.814], [10.179, 7.312, 11.199], [7.257, 0.431, 10.251], [4.988, 3.551, 7.941], [1.127, 2.427, 4.492], [1.095, 7.342, 1.688], [5.461, 3.469, 4.876], [5.647, 4.82, 10.17], [5.676, 5.841, 7.456], [5.928, 10.74, 4.569], [2.727, 4.618, 4.379], [0.526, 3.657, 6.957], [6.249, 8.567, 6.273], [9.578, 8.311, 8.942], [7.72, 9.334, 11.091], [8.26, 6.602, 6.268], [4.712, 0.131, 2.193], [2.547, 10.092, 8.441], [8.08, 10.318, 8.077], [1.868, 0.349, 1.636], [10.009, 10.764, 4.436], [3.022, 9.423, 0.96], [0.652, 9.271, 5.363], [10.67, 1.787, 1.883], [4.947, 6.13, 5.05], [9.75, 4.202, 4.733], [9.005, 3.746, 1.938], [1.535, 1.53, 8.451], [11.166, 9.623, 1.96], [1.864, 0.024, 6.259], [11.25, 5.69, 3.064], [2.83, 0.608, 10.492], [7.05, 10.655, 2.144], [5.169, 8.891, 2.975], [2.96, 3.859, 9.899], [10.952, 5.866, 8.574], [4.506, 3.692, 1.021], [9.162, 11.25, 1.19], [7.824, 5.902, 8.904], [5.484, 10.576, 8.134], [6.759, 8.212, 9.104], [7.471, 2.953, 9.715], [0.045, 6.239, 5.707], [1.43, 3.817, 2.458], [2.707, 7.222, 3.808], [7.859, 5.874, 0.483], [4.046, 6.815, 10.709], [2.676, 5.582, 7.153], [10.93, 10.461, 8.268], [3.471, 8.84, 6.045], [6.599, 4.666, 2.538], [9.567, 9.154, 6.405], [7.456, 3.573, 6.912], [2.966, 5.768, 1.317], [11.298, 0.116, 10.979], [1.021, 7.961, 7.806], [9.522, 1.844, 3.966], [5.09, 1.888, 10.124], [3.631, 2.368, 3.288], [10.105, 8.093, 4.081], [5.779, 1.244, 6.528], [5.028, 10.341, 10.914], [1.102, 8.976, 10.367], [8.791, 6.199, 2.877], [7.024, 1.942, 3.562]], "Si": [[10.464, 9.326, 5.054], [8.166, 9.945, 1.201], [5.681, 10.421, 3.014], [9.676, 0.813, 5.19], [6.622, 1.878, 10.615], [8.009, 5.128, 1.932], [2.339, 3.171, 3.68], [9.567, 9.645, 7.969]], "Ta": [[4.001, 4.918, 11.072], [6.909, 7.201, 7.394], [1.927, 9.45, 6.796], [0.117, 7.53, 9.512], [6.678, 4.307, 8.645], [6.4, 10.174, 9.701], [6.832, 2.382, 5.601], [0.018, 0.033, 1.42], [3.517, 11.129, 0.713], [1.285, 1.806, 6.507], [1.841, 5.898, 2.835], [0.786, 5.452, 7.189]], "Zr": [[10.432, 7.66, 2.02], [8.483, 1.651, 2.109], [4.171, 4.646, 6.214], [4.44, 7.895, 4.579], [2.437, 7.667, 0.138], [8.265, 7.273, 10.498], [1.156, 11.09, 9.441], [3.531, 2.281, 8.874], [10.783, 3.484, 3.226], [9.592, 6.129, 4.829], [6.624, 10.687, 6.479], [5.453, 3.026, 2.656]]}}, "structure_relaxed_by_dft": {"cubic_cell_side_angstrom": 11.285, "positions_angstrom": {"O": [[3.012, 2.671, 6.609], [6.794, 2.09, 0.863], [8.089, 0.631, 5.784], [1.35, 6.377, 10.308], [10.662, 1.248, 6.248], [8.597, 8.493, 1.825], [10.113, 7.257, 11.108], [7.252, 0.398, 10.169], [4.981, 3.499, 7.868], [1.055, 2.427, 4.465], [1.112, 7.296, 1.67], [5.451, 3.424, 4.827], [5.614, 4.745, 10.104], [5.67, 5.766, 7.379], [5.786, 10.586, 4.532], [2.706, 4.593, 4.375], [0.569, 3.688, 6.907], [6.21, 8.474, 6.208], [9.481, 8.216, 8.832], [7.669, 9.265, 11.017], [8.272, 6.588, 6.283], [4.719, 0.222, 2.171], [2.535, 10.044, 8.388], [7.957, 10.197, 8.028], [1.861, 0.425, 1.709], [10.033, 10.751, 4.313], [2.946, 9.433, 0.97], [0.683, 9.191, 5.304], [10.565, 1.755, 1.973], [4.963, 6.101, 4.974], [9.746, 4.197, 4.781], [8.902, 3.706, 1.954], [1.491, 1.526, 8.389], [11.12, 9.51, 1.913], [1.866, 0.035, 6.198], [11.134, 5.682, 3.02], [2.788, 0.651, 10.415], [7.047, 10.627, 2.153], [5.148, 8.826, 2.808], [2.931, 3.851, 9.774], [10.878, 5.827, 8.518], [4.377, 3.549, 0.973], [9.14, 11.146, 1.167], [7.783, 5.854, 8.858], [5.378, 10.499, 8.093], [6.642, 8.127, 9.089], [7.48, 2.919, 9.658], [0.126, 6.249, 5.619], [1.41, 3.826, 2.441], [2.732, 7.207, 3.808], [7.794, 5.815, 0.501], [4.061, 6.782, 10.64], [2.722, 5.577, 7.122], [10.799, 10.402, 8.254], [3.525, 8.815, 5.997], [6.462, 4.579, 2.482], [9.496, 9.189, 6.307], [7.461, 3.518, 6.861], [3.011, 5.746, 1.343], [11.272, 0.204, 10.963], [1.041, 7.881, 7.738], [9.344, 1.916, 4.016], [5.078, 1.838, 10.023], [3.561, 2.306, 3.314], [10.033, 8.06, 4.027], [5.733, 1.231, 6.47], [4.981, 10.297, 10.89], [1.081, 8.944, 10.294], [8.647, 6.127, 2.927], [6.92, 1.833, 3.525]], "Si": [[10.423, 9.301, 4.97], [8.126, 9.859, 1.199], [5.632, 10.361, 2.948], [9.596, 0.808, 5.157], [6.605, 1.84, 10.525], [7.892, 5.068, 1.95], [2.289, 3.155, 3.669], [9.461, 9.576, 7.898]], "Ta": [[3.964, 4.864, 10.984], [6.882, 7.148, 7.377], [1.964, 9.4, 6.727], [0.109, 7.479, 9.456], [6.667, 4.239, 8.569], [6.326, 10.09, 9.649], [6.824, 2.338, 5.531], [0.022, 0.027, 1.476], [3.469, 11.136, 0.724], [1.256, 1.822, 6.464], [1.85, 5.894, 2.838], [0.83, 5.493, 7.137]], "Zr": [[10.364, 7.575, 1.984], [8.398, 1.596, 2.107], [4.173, 4.618, 6.141], [4.508, 7.885, 4.515], [2.468, 7.645, 0.144], [8.177, 7.205, 10.438], [1.112, 11.015, 9.39], [3.512, 2.244, 8.783], [10.684, 3.494, 3.213], [9.548, 6.119, 4.817], [6.507, 10.584, 6.433], [5.357, 2.907, 2.605]]}}, "run_times": ["melt and quench on the learned potential PET-MAD-S 1.6 (with VASP's single points, to correct its pressure), 6 runs (98 to 102 atoms): 5,065 to 6,998 s each on 4 vCPUs (AMD EPYC, Intel Xeon).", "r²SCAN+rVV10 relaxation in VASP, 6 runs (98 to 102 atoms): 529 to 1,727 s each on 16 vCPUs (AMD EPYC).", "r²SCAN response to a field in VASP, 4 runs (98 to 102 atoms): 1,824 to 3,160 s each on 16 vCPUs (AMD EPYC).", "r²SCAN response to a field in VASP (again, by damped steps, as the Born charges had missed their sum rule) (102 atoms): 3,031 s on 16 vCPUs (AMD EPYC).", "r²SCAN+rVV10 force constants in VASP, 4 runs (98 to 102 atoms): 533 to 814 s each on 16 vCPUs (AMD EPYC).", "r²SCAN+rVV10 elastic constants in VASP, 5 runs (98 to 102 atoms): 1,191 to 1,843 s each on 16 vCPUs (AMD EPYC).", "HSE06 levels in VASP, 4 runs (98 to 102 atoms): 253 to 538 s each on 16 vCPUs (AMD EPYC).", "r²SCAN optical spectrum in VASP, 4 runs (98 to 102 atoms): 941 to 1,057 s each on 16 vCPUs (AMD EPYC).", "r²SCAN+rVV10 elastic constants in VASP, with no result: 1,078 s on 16 vCPUs (AMD EPYC)."]}